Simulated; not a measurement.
{"formula": "RhSbS", "space_group": "P2_13", "property": "surface energy and band edges", "of": {"face": "(1 1 0)", "termination": "S, with Rh at 1.04 Å beneath it as cut"}, "method": {"name": "r²SCAN on a slab, with HSE06 for the band edges that are marked so", "program": "our DFT code", "known_error": "In our tests on ten faces, ionisation energies were on average 0.4 eV off in HSE06 and 0.8 in r²SCAN, and up to 1.1 and 1.7 too low (MgO), and seven faces' affinities 0.3 and 0.4 eV off on average, and up to 0.9 and 1.2; the surface energy is untested."}, "notes": ["The band edges are the crystal's own, and leave out the face's states in the gap.", "The cut isn't flat, but goes round some atoms.", "The cut breaks 7.7 Rh–S (2.47 Å), 3.8 Rh–Sb (2.59 Å) and 3.8 Sb–S (2.50 Å) bonds per nm², for the two new faces together.", "The slab is bare and stoichiometric. A learned potential (PET-OMat) chose its cut and starting positions, from which r²SCAN relaxed it, with its middle held. A reconstruction may have been missed.", "The values leave out spin–orbit coupling."], "caution": "The crystal's structure or ground state is in some doubt; see the notes after the results.", "values": {"surface_energy_J_per_m2": 1.4, "ionisation_energy_eV": 5.33, "electron_affinity_eV": 4.23, "ionisation_energy_hse06_eV": 5.5, "electron_affinity_hse06_eV": 4.0, "gap_at_face_eV": 0.49, "filled_surface_states_above_valence_top_eV": 0.13, "empty_surface_states_below_conduction_bottom_eV": 0.49, "tensile_surface_stress_averaged_over_directions_N_per_m": 1.2, "outer_atoms_move_out_from_slab_middle_A": {"S": -0.23}}, "structure": {"cell": {"a": 6.07}, "sites": [["Rh", "4a", 0.261, 0.261, 0.261], ["Sb", "4a", 0.6296, 0.6296, 0.6296], ["S", "4a", 0.8674, 0.8674, 0.8674]], "relaxed_in": "r²SCAN", "starting_structure": "a calculated one from the Materials Project", "slab": {"atoms": 60, "thickness_A": 21.5, "surface_cell": {"a": 6.07, "b": 8.58, "gamma": 90.0}}}, "ground_state": {"method": "r²SCAN", "program": "our DFT code", "energy_above_hull_meV_per_atom": 0, "magnetic_order": "none"}, "notes_on_the_results": {"notes": ["The band edges in HSE06 rest on its gap for the crystal, of 1.50 eV. In our tests on eight semiconductors of Ru or Ir, HSE06's gaps were 0.3 eV wider than measured on average, and r²SCAN's were the nearer in six.", "Another cut of this face gives 1.36 J/m².", "The remaining notes are on the crystal's structure and ground state.", "Only estimates put some other structures of this formula higher, so one may still be lower. They rest partly on a stored DFT result in VASP's r²SCAN+D3, shifted by a fit to the scale of our DFT code's r²SCAN, and partly on a structure that a learned potential relaxed, and DFT didn't.", "Without spin–orbit coupling, a narrow gap in r²SCAN of a compound of Sb, Te, Hg or Tl can be too wide as well as too narrow."]}, "run_times": {"this_property": ["The learned potential PET-OMat, first guess at the structure, which DFT may not use (12 atoms): 7 s on 4 vCPUs (AMD EPYC).", "The learned potential PET-OMat, screening and relaxations of candidate slabs, 3 runs (at most 128 atoms): from 69 s (1 face) to 3.8 min (8 faces) on 16 vCPUs (AMD EPYC), summing to 6.4 min.", "Our DFT code, r²SCAN relaxation in a fixed cell, 11 runs (cell with vacuum): from 16 s (24 atoms, 9 k-points, 5 steps) to 2.2 min (72 atoms, 18 k-points, 6 steps) on 16 vCPUs (AMD EPYC), summing to 11 min.", "Our DFT code, r²SCAN single point, 12 runs (cell with vacuum): from 13 s (24 atoms, 25 k-points) to 2.2 min (72 atoms, 36 k-points) on 16 vCPUs (AMD EPYC), summing to 8.9 min.", "Our DFT code, r²SCAN single point, 7 runs: from 15 s (12 atoms, 150 k-points) to 1.8 min (12 atoms, 864 k-points) on 4 vCPUs (AMD EPYC), summing to 4.2 min.", "Our DFT code, r²SCAN single point with band energies, 5 runs (cell with vacuum): from 40 s (36 atoms, 25 k-points, bands at 16 k-points) to 3.1 min (72 atoms, 36 k-points, bands at 14 k-points) on 16 vCPUs (AMD EPYC), summing to 9.1 min.", "Our DFT code, r²SCAN single point with band energies, 2 runs (12 atoms, bands at 1 k-point): 5 s (32 k-points) and 8 s (5×5×5 k-mesh) on 4 vCPUs (AMD EPYC).", "Our DFT code, HSE06 single point with band energies, 2 runs (12 atoms, 5×5×5 k-mesh): 33 s (bands at 1 k-point) and 62 s (bands at 3 k-points) on 16 vCPUs (AMD EPYC).", "Our DFT code, HSE06 single point, 5 runs (cell with vacuum): from 50 s (24 atoms, 9 k-points) to 5.9 min (48 atoms, 8 k-points) on 16 vCPUs (AMD EPYC), summing to 14 min.", "Together these used 14 vCPU-hours.", "These runs were for 5 cuts of its faces together."]}}